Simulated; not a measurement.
{"formula": "Pd2CuZn3", "space_group": "P4/mmm", "property": "phonon-limited electrical resistivity", "method": {"name": "Harmonic phonons and their coupling to the electrons by linear response in r²SCAN, without spin–orbit coupling, and then the Boltzmann equation, whose result our own script scales to the converged plasma energy", "program": "dft", "known_error": "In our tests it gave 0.35 to 1.6 times the measured resistivities of 37 compounds, and typically 0.85 times."}, "notes": ["The mesh of phonons stands for a supercell 12 Å wide. The electrons' smearing of 0.4 eV, with which the phonons were calculated, can hide a weak charge-density wave. For the sums over the Fermi surface, the phonons and their coupling were interpolated onto a much denser mesh.", "The resistivity that is given without an axis is the inverse of the conductivity's mean over directions, the mean free path is a mean too, and the plasma energy a root mean square.", "In our tests on 20 superconductors, λ in r²SCAN was typically 1.5 times the value inferred from experiment."], "caution": "Some of these results are doubtful; see the notes after them.", "structure": {"cell": {"a": 2.942, "c": 9.321}, "sites": [["Pd", "2g", 0, 0, 0.3285], ["Cu", "1a", 0, 0, 0], ["Zn", "1d", 0.5, 0.5, 0.5], ["Zn", "2h", 0.5, 0.5, 0.1548]], "relaxed_in": "r²SCAN", "starting_structure": "a calculated one from the Alexandria database"}, "values": {"resistivity_300K_microohm_cm": 5.9, "resistivity_by_axis_300K_microohm_cm": {"a": 6.2, "c": 5.4}, "resistivity_rise_300K_percent_per_K": 0.35, "resistivity_77K_microohm_cm": 1.1, "resistivity_of_8nm_wire_along_best_of_three_axes_300K_microohm_cm": 20, "current_weighted_mean_free_path_300K_nm": 19, "drude_lifetime_300K_fs": 16, "electronic_thermal_conductivity_by_wiedemann_franz_300K_W_per_m_K": 120, "plasma_energy_eV": 7.2, "plasma_energy_by_axis_eV": {"a": 7.0, "c": 7.4}, "root_mean_square_fermi_speed_1e6_m_per_s": 1.04, "states_of_both_spins_at_fermi_level_per_eV_per_atom": 0.24, "electron_phonon_coupling_lambda": 0.25, "transport_electron_phonon_coupling": 0.26, "phonon_energy_below_which_half_of_the_transport_coupling_lies_meV": 12, "phonon_energy_below_which_half_of_the_resistivity_at_77K_lies_meV": 11}, "ground_state": {"method": "r²SCAN", "program": "dft", "energy_above_hull_meV_per_atom": 15, "magnetic_order": "none"}, "notes_on_the_results": {"notes": ["The values aren't for the structure given, but for the one to which it relaxes again in r²SCAN, where its volume is the same and its cell's proportions change by 3%.", "The density of states is averaged over much less than 0.1 eV, and a mean over that range differs from it.", "In μΩ cm, the resistivity is 1207 times the transport coupling, λ_tr, over the square of the plasma energy in eV, times 0.97 for how fully 300 K excites the phonons, and times 0.97 for the rest: the current favours the states that scatter least, and the bands change within kT of the Fermi level. The rise with temperature and the value at 77 K are by Ziman's formula, which at 77 K lay 10 to 80% above the full Boltzmann equation in our tests.", "The wire is a square one along c, the best of three directions at right angles, whose walls scatter every electron diffusely. Wires in other directions may differ: in our two tests on cubic metals, they gave up to 7% more in NiAl, and about twice as much in ReO₃.", "The mean free path isn't scaled to the converged plasma energy, and its convergence with the mesh for the Fermi surface wasn't checked. With an eighth of the points on the mesh for the Fermi surface, the resistivity comes out 2% lower, and changes by up to 3% along single directions, and the wire's differs by 1%. The full mesh's density of states is within 3% of the converged one. The phonons' own mesh wasn't refined. At q = (0, 0, 0.5), q = (0.5, 0, 0.5) and q = (0.5, 0.5, 0.5) in the reciprocal axes of the cell that is given, where a distortion would double the primitive cell, the phonons are merely interpolated, so an instability there could be missed."]}, "run_times": {"this_property": ["r²SCAN single point, 2 runs (6 atoms): 7 s (1,152 k-points) and 10 s (128 k-points) on 4 vCPUs.", "r²SCAN relaxation (6 atoms, 486 k-points, 6 steps): 15 s on 4 vCPUs (AMD EPYC).", "r²SCAN DFPT electron–phonon coupling with its ground state, Boltzmann resistivity and Eliashberg equations (6 atoms, 432 k-points, 16-point q-mesh, 8,192-point fine k- and q-mesh): 17 min on 60 vCPUs (Intel Xeon).", "Together these used 17 vCPU-hours."]}}